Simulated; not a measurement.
{"formula": "KSmSe4", "space_group": "P4/nbm", "property": "band gap", "method": {"name": "HSE06, without phonons or spin–orbit coupling", "program": "our DFT code", "known_error": "In our tests on six semiconductors with 4f electrons in the core, HSE06's gap was narrower than the measured one, mostly an edge of absorption, by 0.35 eV on average and by up to 0.6."}, "notes": ["HSE06's band edges were sought on its k-mesh, at points where the ground state's bands lie at or near their edges, and where its own levels pointed to a narrower gap. So a place that symmetry doesn't fix is usually taken from those bands, and is only rough.", "Real 4f levels can lie within the gap, and absorb light below it.", "Coordinates of k are in the reciprocal axes of the conventional cell.", "The remaining notes are on the crystal's structure and ground state.", "Sm is calculated as trivalent, with its 4f electrons held in the core, so their moment and levels are left out. Its PAW file is pslibrary's, regenerated with an added f projector that was set by agreement with VASP.", "Sm's empty 4f level may really lie below the conduction band, and narrow the gap."], "values": {"band_gap_eV": 1.28, "gap_type": "indirect", "valence_top_at": "Γ", "conduction_bottom_at": "near k = (0.28, 0.28, 0.01)", "least_direct_gap_eV": 2.16, "least_direct_gap_at": "Γ"}, "structure": {"origin_choice": 2, "cell": {"a": 6.296, "c": 8.2}, "sites": [["K", "2a", 0.25, 0.25, 0], ["Sm", "2b", 0.25, 0.25, 0.5], ["Se", "8m", 0.1154, 0.8846, 0.2857]], "relaxed_in": "r²SCAN+rVV10", "starting_structure": "a guess, made by putting other elements into another crystal's structure, and relaxing or resizing it with learned potentials"}, "ground_state": {"method": "r²SCAN+rVV10", "program": "our DFT code", "energy_above_hull_meV_per_atom": 0, "band_gap_eV": 0.79, "magnetic_order_without_4f_moments": "none"}, "run_times": {"this_property": ["Our DFT code, HSE06 single point with band energies (12 atoms, 54 k-points, bands at 6 k-points): 2.4 min on 16 vCPUs (Intel Xeon)."]}}